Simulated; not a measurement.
{"formula": "Li7CuSi2", "space_group": "Pnma", "property": "plasma frequency and Fermi velocity", "method": {"name": "r²SCAN", "program": "The DFT code and BoltzTraP2 26.3.1", "known_error": "In our tests on 28 metals, its plasma frequencies missed the measured ones by 13% in the median and were mostly too high, most of all in the magnets Fe and FeSn, at 1.7 and 2.6 times the measured."}, "notes": ["BoltzTraP2 interpolated the bands from 468 irreducible k-points. The sums over the Fermi surface are at 300 K, without spin–orbit coupling. The plasma frequency is Drude's, unscreened. All electrons are taken to have one mean free path λ, which isn't calculated. Correlations that make electrons heavier are left out."], "values": {"plasma_frequency_eV": 2.23, "rms_fermi_velocity_1e5_m_per_s": 3.99, "resistivity_times_mean_free_path_1e-16_ohm_m2": 43.0, "lowest_plasma_frequency_eV": 1.4, "highest_plasma_frequency_eV": 3.1, "resistivity_times_mean_free_path_along_best_axis_1e-16_ohm_m2": 24.7, "resistivity_times_mean_free_path_along_worst_axis_1e-16_ohm_m2": 83.9}, "structure": {"cell": {"a": 7.936, "b": 4.43, "c": 17.042}, "sites": [["Li", "4c", 0.0196, 0.25, 0.122], ["Li", "4c", 0.1111, 0.25, 0.9598], ["Li", "4c", 0.1522, 0.25, 0.8131], ["Li", "4c", 0.1898, 0.25, 0.2574], ["Li", "4c", 0.3577, 0.25, 0.1206], ["Li", "4c", 0.4464, 0.25, 0.9681], ["Li", "4c", 0.4769, 0.25, 0.8183], ["Cu", "4c", 0.2747, 0.25, 0.5384], ["Si", "4c", 0.1951, 0.25, 0.4088], ["Si", "4c", 0.3164, 0.25, 0.6711]], "relaxed_in": "r²SCAN", "starting_structure": "a calculated one from the Materials Project"}, "ground_state": {"method": "r²SCAN", "program": "dft", "energy_above_hull_meV_per_atom": 3, "magnetic_order": "none"}, "notes_on_the_results": {"notes": ["The plasma frequency is 3.10 eV along b, 1.82 along c and 1.40 along a, with a root mean square of 2.23. On their own k-mesh, these sums have 0.18 states per eV and atom at the Fermi level.", "The resistivity times λ is 24.7 × 10⁻¹⁶ Ω m² along b, 57.7 along c and 83.9 along a, with a harmonic mean of 43.0."]}, "run_times": {"this_property": ["r²SCAN single point with band energies, 7 runs (40 atoms, 80 k-points): from 23 s (bands at 36 k-points) to 86 s (bands at 468 k-points) on 16 vCPUs (AMD EPYC), summing to 6.0 min.", "BoltzTraP2, band interpolation and Boltzmann transport, 4 runs (40 atoms): from 2 s (12 bands, 36 irreducible k-points) to 4 s (13 bands, 468 irreducible k-points) on 4 vCPUs (Intel Xeon), summing to 12 s.", "Together these used 97 vCPU-minutes."]}}